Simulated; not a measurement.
{"formula": "Ag3Sc3HfTe8", "space_group": "R-3m", "property": "refractive index and optical absorption", "method": {"name": "r²SCAN+rVV10 by independent particles, moved to HSE06's gap, without excitons, local fields, phonons or spin–orbit coupling", "program": "dft", "known_error": "In our tests on 54 crystals with direct gaps over 1.2 eV, it missed the refractive index measured below the gap by 3% on average, while Abbe numbers were about a quarter too high, and absorption near the edge was often only half the measured."}, "notes": ["If p, d or f levels of Te form a band edge, spin–orbit coupling mixes them, which can brighten a weak or forbidden transition, though not one that parity forbids, and can shrink the spread between polarisations.", "The onsets share the error of HSE06's gap. In our tests on nine compounds of Cu with an early transition metal, HSE06 was usually too wide, by 0.3 eV on average, and in two such oxides of Ag it was within 0.25.", "Coordinates of k are in the reciprocal axes of the conventional cell.", "The remaining notes are on the crystal's structure and ground state.", "The ground state's two gaps alone don't show whether spin–orbit coupling has inverted the bands.", "r²SCAN+rVV10 puts Cu's and Ag's filled d levels too high, so such a compound's gap is typically 0.6 to 1.1 eV too narrow, and can close.", "With spin–orbit coupling a gap in r²SCAN+rVV10 is usually too narrow, unless the bands are inverted, so it needn't be nearer the real one than the gap without."], "caution": "Some of these results are doubtful; see the notes after them.", "values": {"refractive_index_at_long_wavelengths": 3.39, "electronic_permittivity": 11.5, "refractive_index_at_589_nm": 4.51, "refractive_index_at_589_nm_by_polarisation": {"across c": 4.7, "along c": 4.11}, "birefringence_at_long_wavelengths": 0.29, "birefringence_at_589_nm": 0.59, "abbe_number": null, "onset_of_direct_absorption_at_1_per_μm_eV": 1.17, "onset_above_band_gap_eV": 0.42, "onset_of_direct_absorption_at_10_per_μm_eV": 1.85, "direct_absorption_at_589_nm_per_μm": 27, "efficiency_of_an_ideal_solar_cell_0.5_μm_thick_by_direct_absorption_percent": 16.2}, "structure": {"cell": {"a": 8.287, "c": 21.078}, "sites": [["Ag", "9d", 0.5, 0, 0.5], ["Sc", "9e", 0.5, 0, 0], ["Hf", "3a", 0, 0, 0], ["Te", "6c", 0, 0, 0.2527], ["Te", "18h", 0.1657, 0.8343, 0.0799]], "relaxed_in": "r²SCAN+rVV10", "starting_structure": "a calculated one from the Alexandria database"}, "ground_state": {"method": "r²SCAN+rVV10", "program": "dft", "energy_above_hull_meV_per_atom": 61, "magnetic_order": "none"}, "notes_on_the_results": {"notes": ["Every transition is moved up by 0.43 eV, which makes the least direct gap 0.97 eV, as in HSE06. The band gap in HSE06 is 0.74 eV, and without phonons nothing is absorbed between the two.", "The transition across r²SCAN+rVV10's least direct gap, at the zone-boundary point k = (0, 0, 1.5), is weak: its Kane energy 2|p|²/m is 0.04 eV, as a mean over polarisations (0.06 across c and 0.00 along c). That is summed over the 2 transitions within about 0.03 eV of the lowest. The first transition at that point whose mean Kane energy is 1 eV or more lies 0.55 eV higher.", "Some polarisation reaches 1 per μm at 1.15 eV, and at 1.84 eV all of them do, a spread of 0.69 eV. By axis, it is first reached at 1.15 eV across c and 1.84 eV along c. In between, the strongest absorption falls back to 1.5 per μm, at 1.47 eV.", "Up to 8 eV, the mean ε₂, smoothed by 0.1 eV, has peaks of 15 at 2.2 eV, 14 at 4.0 eV and 8.5 at 6.2 eV.", "Light of 589 nm lies above the direct gap, so the index there is the real part of a complex one, which we haven't tested and which can change fast with the wavelength. The mean index doesn't rise from 656 nm to 486, where it is 4.54 and 3.04, so it has no Abbe number.", "Sunlight (AM1.5G) offers 58.2 mA/cm² above the band gap of 0.74 eV, of which a film 500 nm thick on a mirror, with no reflection at its front, absorbs 38.9 by direct transitions. With only the radiative loss of a perfect absorber with that gap, a film's efficiency would be 16.2%.", "Spin–orbit coupling, which is left out, narrows the least direct gap by 0.32 eV, and may move the onsets by as much. A solar cell's efficiency could be far from this one."]}, "run_times": {"this_property": ["HSE06 single point with band energies (15 atoms, 50 k-points, bands at 3 k-points): 80 s on 16 vCPUs (AMD EPYC).", "HSE06 single point (15 atoms, 50 k-points): 36 s on 16 vCPUs (AMD EPYC).", "r²SCAN+rVV10 single point with independent-particle optics (15 atoms, 108 k-points, 217 bands, k·p interpolation between the k-points): 2.6 min on 4 vCPUs (AMD EPYC).", "r²SCAN+rVV10 single point with independent-particle optics (15 atoms, 108 k-points, 1 k-point for the optics, 44 empty bands): 66 s on 4 vCPUs (AMD EPYC).", "Together these used 46 vCPU-minutes."]}}